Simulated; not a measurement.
{"property": "capture of carriers at a defect's level", "host": "Hf₀.₅Zr₀.₅O₂ in hafnia's polar orthorhombic form, with Hf and Zr in alternate (001) planes", "formula": "HfZrO4", "space_group": "Pc", "defect": "Y on a site of Zr next to a vacancy of O", "symbol": "Y_Zr–v_O", "level": "(-1/-2)", "lies_on": "site 1 of O's 4 kinds (1 Hf and 2 Zr at a mean 2.11 Å in the crystal)", "series": ["Capture at the levels of Y_Zr–v_O in Hf₀.₅Zr₀.₅O₂ in hafnia's polar orthorhombic form, with Hf and Zr in alternate (001) planes", "Capture at the (-1/-2) level of Y_Zr in Hf₀.₅Zr₀.₅O₂ in hafnia's polar orthorhombic form, with Hf and Zr in alternate (001) planes, alone and with a neighbouring defect", "Capture at the (-1/-2) level of v_O in Hf₀.₅Zr₀.₅O₂ in hafnia's polar orthorhombic form, with Hf and Zr in alternate (001) planes, alone and with a neighbouring defect"], "method": "Every value is calculated by DFT, and not measured, in our plane-wave PAW DFT code. Each is under its method's name: the screened hybrid HSE06; DD-r²SCAN, which is r²SCAN with a share of 1/ε∞ = 0.205 of unscreened exact exchange; the middle-range hybrid HISS; or plain r²SCAN, whose gap is too narrow. The cell has 144 sites, on r²SCAN's lattice, with one mean-value k-point and smooth cutoffs centred on 510 eV (HSE06 and HISS) and 540 eV (DD-r²SCAN and r²SCAN). Each charge's start came from a search of many sites, shapes and spins in r²SCAN and HSE06, on an earlier build. HSE06 relaxed those starts. To find two states that a downhill path joins, one charge's structure is then given the other charge and relaxed. Each method relaxed both states at those spins, and followed each along the line through the minima, with closed shells kept unpolarised. Lower electronic states were searched for at both minima's structures, and not at the other points. The points take a looser SCF tolerance than the default, which moved a test's energy by under 0.2 meV. Where the carrier leaves its orbital on the defect, the difference of the two curves is extended as a straight line. Levels have Kumagai and Oba's correction (Phys. Rev. B 89, 195205), and count from that method's own band edges. The ions beyond the cell are added, as a second vibration that a point charge displaces, to the relaxation energies, Huang–Rhys factors, light, barriers and cross-sections. Cross-sections follow Alkauskas, Yan and Van de Walle (Phys. Rev. B 90, 075202), on each method's anharmonic curves. All take HSE06's electron–phonon coupling with the bands within 26 meV of the edge, uncorrected for the cell's charge, and a point charge's Sommerfeld factor at HSE06's harmonic mean mass. That analysis is by our own code. There is no spin–orbit coupling, dispersion term, vibrational entropy or narrowing of the gap by vibrations.", "lab_check": {"result": "This kind missed most of the marks that were set before it was compared with measurements. Only its levels passed. The figures are HSE06's, mostly for Si, Ge and GaN, and no gate oxide or silicon nitride was checked.", "levels": "Passed in HSE06 and DD-r²SCAN, and missed in the other two. 55 of 57 were found, and missed by 0.13 eV on average (10% of the gap), and by up to 0.67. DD-r²SCAN's missed by 0.13, HISS's by 0.18 and r²SCAN's by 0.28. Differences within a host missed by 0.14 eV, which is 90% of their mean size, though those over 0.2 eV had the right sign in 93% of pairs. The only three in oxides (Ga₂O₃ and ZnO) were all about 0.4 eV too shallow (34 to 71% of their depth). HSE06's gaps of GaN and AlN are 8% too narrow, and the other hybrids' 5 to 16% too wide. Oxides' gaps may be further off.", "relaxation_energies": "Missed. 20 were too large by 0.17 eV on average (53% of the measured mean), as an offset and not a factor, and the other hybrids' were larger still. In GaN about 0.07 eV of that comes from how the measured ones are defined. Changes within a host were good to 28%, and those over 0.1 eV had the right sign in 96% of pairs. Ten phonon energies were 37% too low, largely as they leave out the ions beyond the cell.", "light": "Missed. All 16 energies were too low, by 0.45 eV on average (17%; DD-r²SCAN's missed by 12% and HISS's by 11%) and by up to 1.3 in ZnO, though changes over 0.2 eV within a host all had the right sign. Ten widths in GaN were within 11% on average, but their order was unreliable.", "cross_sections": "Missed badly. 30 of 44 got a value. The 16 that release under three times their relaxation energy were off by a median factor of 10, and by up to 10⁵. The other 14 were off by a median factor of about 6,000, and by up to 10¹⁰ or more, nearly all too low, as were all 7 at attractive centres.", "barriers": "Missed. The cross-sections' own had a value for only 11, which missed by 0.02 eV on average, or as much as their size. Of the 16 classical barriers on the curves, 8 were under 0.1 eV, and the rest were 0.12 to 2.3 eV. So a high barrier or a small cross-section here doesn't show that the real capture is slow."}, "known_error": "A random sample, of 69 levels of 25 defects, was repeated in HSE06 in a cell about twice as large, at one k-point. In gaps over 2 eV the levels moved by 0.3% of the gap on average, the relaxation energies by 1.5% of their mean and the barriers by 5% of theirs. In narrower gaps those were 1.3%, 7% and 27%, the last mostly in a few cases. Cross-sections typically moved under twofold, but at worst by over 10⁵ (in Ge). By the later, fuller set of those repeats, about one in nine distances between the minima, and one in seven Huang–Rhys factors, moved by 10% or more. Searching 26 crossings in all coordinates changed their barriers by about 20% of their mean, and lowered 5 by over 0.1 eV. In a small cell, VASP's HSE06 repeated 172 sums of the two relaxation energies to 0.3% of their mean in the wider gaps, and to 0.5% in the narrower. In one more it ended in another electronic state, and was 55% higher. A barrier that rests on an extended curve is rough. Searching 61 defects again, with three times the random moves, found a lower state at 7 of their 183 stable charges (4%).", "definitions": "Q is the mass-weighted distance along the straight line from the higher charge's minimum (x = 0) to the lower's (x = 1). A charge's relaxation energy is its energy at the other's structure above its own minimum. Its phonon energy is from the cell's curvature along Q about that minimum, and its Huang–Rhys factor counts the phonons in its relaxation. A barrier on the curves is the least classical energy at which the two states meet, with the carrier at its band's edge. Tunnelling or a crossing off the line can make a real activation energy far lower, and a repulsive centre's field adds to it. Marcus's is (released − λ)²/4λ, for the mean relaxation energy λ, where the two are within twofold. A capture is inverted if it releases more than the final charge's relaxation energy. Light's energies are vertical ones, between the level and that band's edge. They're given where they lie in the gap and both charges keep the carrier on the defect, and don't show that it glows. A width is at half height, for a Gaussian. It takes one vibration along the line for all those in the cell, and so is narrower than they would give wherever soft and stiff ones both take part. A cross-section is for direct capture by many phonons alone, into one final structure, and is the coefficient over √(3kT/m), with the density-of-states mass. It leaves out capture through excited or hydrogen-like states, other vibrations, Auger capture and light, so a real one can be far larger. The carrier is taken to be in its band, though many oxides trap holes by themselves. A host's atom between the sites, with an empty site beside it, has sometimes just swung aside by about 1 Å, with its bonds whole. A small v is a vacancy.", "notes_with_values_in_HSE06_unless_they_name_another_method": ["In this host HSE06 traps a hole with no defect, about 0.35 eV from its band's edge. So a defect binds one only by as much as its level is deeper than that.", "Some of these results are doubtful; see the notes after them."], "band_gap_eV": {"HSE06": 5.62, "DD-r²SCAN": 6.33, "HISS": 6.49, "r²SCAN": 4.47}, "level_above_valence_band_eV": {"HSE06": 5.32, "DD-r²SCAN": 5.72, "HISS": 6.06, "r²SCAN": 4.46}, "distance_between_the_minima_u½Å": {"HSE06": 2.29, "DD-r²SCAN": 2.33, "HISS": 2.28, "r²SCAN": 2.17}, "longest_move_of_an_atom_Å": {"HSE06": 0.12, "DD-r²SCAN": 0.13, "HISS": 0.13, "r²SCAN": 0.12}, "part_of_each_relaxation_energy_from_ions_beyond_the_cell_eV": 0.29, "states": [{"charge": -1, "net_spin_μB": 0, "structure_in_HSE06": "One Y lies on a 7-fold site of Zr, with 7 O at 2.22 to 3.03 Å. A 3-fold site of O is empty, 1.93 Å from the Y.", "relaxation_energy_eV": {"HSE06": 0.88, "DD-r²SCAN": 0.94, "HISS": 0.96, "r²SCAN": 0.8}, "phonon_energy_meV": {"HSE06": 31, "DD-r²SCAN": 31, "HISS": 33, "r²SCAN": 30}, "Huang_Rhys_factor": {"HSE06": 23.0, "DD-r²SCAN": 24.0, "HISS": 24.0, "r²SCAN": 21.0}}, {"charge": -2, "net_spin_μB": 1, "structure_in_HSE06": "One Y lies on a 7-fold site of Zr, with 7 O at 2.23 to 3.05 Å. A 3-fold site of O is empty, 1.90 Å from the Y.", "relaxation_is_a_rough_one_from_an_extended_curve_in": "HSE06 and r²SCAN", "relaxation_energy_eV": {"HSE06": 0.76, "DD-r²SCAN": 0.79, "HISS": 0.83, "r²SCAN": 0.68}, "phonon_energy_meV": {"HSE06": 29, "DD-r²SCAN": 30, "HISS": 32, "r²SCAN": 27}, "Huang_Rhys_factor": {"HSE06": 20.0, "DD-r²SCAN": 20.0, "HISS": 21.0, "r²SCAN": 18.0}}], "electron_capture": {"reaction": "Y_Zr–v_O(-1) + e⁻ → Y_Zr–v_O(-2)", "centre": "repulsive", "energy_released_eV": {"HSE06": 0.3, "DD-r²SCAN": 0.61, "HISS": 0.44, "r²SCAN": 0.0}, "barrier_rests_on_an_extended_curve_in": "r²SCAN", "barrier_on_the_curves_eV": {"HSE06": 0.08, "DD-r²SCAN": 0.01, "HISS": 0.06}, "Marcus's_barrier_eV": {"HSE06": 0.08, "DD-r²SCAN": 0.02, "HISS": 0.06, "r²SCAN": 0.18}, "absorbed_light_that_frees_the_carrier_eV": {"HSE06": 1.19, "DD-r²SCAN": 1.55, "HISS": 1.4, "r²SCAN": 0.8}, "direct_multiphonon_cross_section_at_300_K_cm²": {"HSE06": 4e-18, "DD-r²SCAN": 5.1e-17, "HISS": 8.7e-18, "r²SCAN": 4.9e-20}, "its_range_among_the_hybrids_in_decades": 1.1, "in_HSE06": {"coupling_eV_per_u½Å": 0.017, "coupling_taken_at": "Y_Zr–v_O(-2)", "Sommerfeld_factor_at_300_K": 0.015, "coefficient_at_300_K_cm³_per_s": 3.4e-11, "cross_section_cm²": {"150 K": 5.8e-19, "450 K": 1e-17}, "its_activation_energy_near_300_K_eV": 0.07}}, "hole_capture": {"reaction": "Y_Zr–v_O(-2) + h⁺ → Y_Zr–v_O(-1)", "centre": "attractive", "energy_released_eV": {"HSE06": 5.32, "DD-r²SCAN": 5.72, "HISS": 6.06, "r²SCAN": 4.46}, "barrier_on_the_curves_eV": {"HSE06": "over 2.5", "DD-r²SCAN": "over 2.5", "HISS": "over 2.5", "r²SCAN": "over 2.5"}, "Marcus's_barrier_eV": {"HSE06": "over 2.5", "DD-r²SCAN": "over 2.5", "HISS": "over 2.5", "r²SCAN": "over 2.5"}, "emitted_light_eV": {"HSE06": 4.43, "DD-r²SCAN": 4.78, "HISS": 5.1, "r²SCAN": 3.66}, "its_width_at_0_K_eV": {"HSE06": 0.49, "DD-r²SCAN": 0.5, "HISS": 0.51, "r²SCAN": 0.48}, "doubts_on_the_cross_section": "In HSE06 the capture releases over three times its relaxation energy, where one vibration gives far too little, and other routes usually take over. An attractive centre often captures much faster through its hydrogen-like states.", "direct_multiphonon_cross_section_at_300_K_cm²": {"HSE06": "under 1e-24", "DD-r²SCAN": "under 1e-24", "HISS": "under 1e-24", "r²SCAN": "under 1e-24"}, "in_HSE06": {"coupling_eV_per_u½Å": 0.012, "coupling_taken_at": "Y_Zr–v_O(-2)", "Sommerfeld_factor_at_300_K": 18.0}}, "agreement_between_methods": {"the_level_lies": {"in the gap's upper half": "HSE06, DD-r²SCAN, HISS and r²SCAN"}, "the_lower_barrier_on_the_curves_is": {"the electron's": "HSE06, DD-r²SCAN, HISS and r²SCAN"}, "the_electron's_capture_is": {"not inverted": "HSE06, DD-r²SCAN, HISS and r²SCAN"}, "the_hole's_capture_is": {"inverted": "HSE06, DD-r²SCAN, HISS and r²SCAN"}, "range_of_λ_among_the_hybrids_as_percent_of_its_mean": 9}, "atoms_in_HSE06": {"orbital_that_takes_the_carrier": "By Löwdin's projections at x = 0.5 and one k-point, which can make like atoms differ, it has 37% on Zr1 (mostly d), 8% on Hf2 (mostly d), 8% on Zr2 (mostly d), 7% on Hf1 (mostly d) and 6% on Y1 (mostly d), and 6% on the half of the atoms that is furthest from the defect.", "bonds_and_near_distances_that_change_most_Å_from_-1_to_-2": ["Zr1–Y1 3.639 → 3.531", "Zr1–O12 2.281 → 2.386", "Hf1–Zr1 3.394 → 3.299", "Zr1–O14 2.149 → 2.236", "O11–Hf3 2.235 → 2.152", "Zr2–O7 2.292 → 2.217", "O13–Hf1 2.305 → 2.378", "Zr1–O8 2.015 → 2.078", "Hf1–Y1 3.648 → 3.613"], "shortest_distances_between_a_vacancy's_neighbours_Å": ["Hf–Zr 3.39 → 3.30 (3.42 in the perfect crystal)", "Zr–Y 3.64 → 3.53 (3.76 in the perfect crystal)", "Hf–Y 3.65 → 3.61 (3.72 in the perfect crystal)"], "columns": "atom | place at x = 0, in Å from the defect's middle | move to x = 1, in Å | moments at x = 0 and 1, in μB | Bader charges likewise", "nearest_atoms": ["Y1 | -0.38 0.81 0.36 | 0.01 -0.02 0.00 | 0.00 0.04 | 2.14 2.12", "Hf1 | -0.10 -1.79 -2.18 | 0.05 0.03 0.00 | 0.00 0.05 | 2.16 2.02", "Zr1 | 2.17 -1.79 0.34 | -0.11 0.01 0.01 | 0.00 0.38 | 2.28 2.05", "O1 | 0.99 1.96 1.68 | 0.00 0.00 0.00 | 0.00 0.00 | -1.40 -1.40", "O2 | -2.26 -0.17 -0.44 | 0.00 0.01 0.01 | 0.00 0.00 | -1.39 -1.39", "O3 | -1.08 -0.15 2.30 | 0.00 0.01 0.02 | 0.00 0.01 | -1.39 -1.40", "O4 | -1.56 2.31 -0.95 | 0.00 0.00 0.00 | 0.00 0.00 | -1.40 -1.41", "O5 | 1.18 1.97 -0.94 | 0.00 0.02 0.01 | 0.00 0.01 | -1.40 -1.41", "O6 | -1.73 2.28 1.67 | 0.00 0.00 -0.01 | 0.00 0.00 | -1.39 -1.39", "O7 | 1.14 -3.13 -0.94 | -0.04 -0.05 -0.01 | 0.00 0.02 | -1.42 -1.43", "O8 | 2.98 -0.09 -0.37 | 0.03 0.04 0.07 | 0.00 0.02 | -1.39 -1.40", "O9 | 1.56 -0.73 2.11 | 0.01 0.00 0.05 | 0.00 0.02 | -1.41 -1.41", "O10 | 1.61 -0.79 -2.92 | -0.01 0.03 -0.12 | 0.00 0.03 | -1.40 -1.41", "O11 | 0.93 -3.18 1.64 | 0.04 -0.08 0.04 | 0.00 0.04 | -1.41 -1.43", "Hf2 | -0.13 -1.80 2.89 | 0.01 -0.01 -0.03 | 0.00 0.10 | 2.75 2.69", "Zr2 | -0.46 -4.13 0.36 | 0.00 0.05 -0.01 | 0.00 0.08 | 2.73 2.69", "O12 | 3.77 -2.80 -0.92 | -0.01 -0.01 -0.03 | 0.00 0.01 | -1.39 -1.39", "O13 | -1.73 -2.80 -3.46 | -0.01 -0.02 -0.03 | 0.00 0.00 | -1.39 -1.39", "O14 | 3.55 -2.80 1.64 | 0.04 0.01 -0.01 | 0.00 0.01 | -1.39 -1.39", "Hf3 | 2.50 -4.15 2.89 | 0.02 0.00 0.00 | 0.00 0.01 | 2.77 2.77", "Zr3 | 2.17 -6.83 0.36 | -0.01 0.01 0.01 | 0.00 0.00 | 2.74 2.73"]}, "curves_in_HSE06": {"columns": "x | Q in u½Å | the cell's energy in eV above its own minimum, of Y_Zr–v_O(-1) | of Y_Zr–v_O(-2). Brackets mark a point that the curve leaves out, as one charge's electrons are changing their state there or before it, and a dash one that wasn't obtained.", "points": ["-2.14 | -4.88 | 2.584 | –", "-1.55 | -3.55 | 1.394 | –", "-1.01 | -2.31 | 0.597 | –", "-0.49 | -1.11 | 0.138 | (0.566)", "0.00 | 0.00 | 0.000 | (0.441)", "0.25 | 0.57 | 0.037 | 0.268", "0.50 | 1.14 | 0.149 | 0.125", "0.75 | 1.71 | 0.336 | 0.032", "1.00 | 2.29 | 0.599 | 0.000", "1.52 | 3.48 | 1.400 | 0.153", "2.03 | 4.64 | 2.500 | 0.612", "2.54 | 5.80 | 3.941 | 1.408", "3.07 | 7.01 | 5.788 | 2.606"]}, "host_crystal": {"primitive_cell_Å": ["0.0000 5.0511 0.0000", "-0.0077 0.0000 5.0781", "5.2654 0.0000 -0.0080"], "supercell_matrix": [[-2, 1, -1], [1, -2, -1], [-1, -2, 1]], "nearest_image_Å": 12.5, "means_over_directions_in_r²SCAN": {"optical_permittivity": 4.88, "static_permittivity": 23.6, "mean_longitudinal_optical_phonon_meV": 83}, "masses_of_one_band_and_valley_in_HSE06": {"electron": {"density_of_states": 1.8, "harmonic_mean": 1.8}, "hole": {"density_of_states": 2.5, "harmonic_mean": 1.7}}}, "notes_on_the_results": {"notes_with_values_in_HSE06_unless_they_name_another_method": ["This Y_Zr–v_O(-1) lies 0.03 eV above the lowest that was found at that charge, which lies on site 3 of O's 4 kinds (2 Hf and 2 Zr at a mean 2.19 Å in the crystal). The level between the two charges' lowest states, which needs a change of site, is at 5.35 eV from the valence band's edge.", "Y_Zr–v_O(-2) is never the lowest charge (a negative U), by at least 0.05 eV: -1 and -3 are equal at 5.29 eV from the valence band's edge, though their lowest states and its own aren't all on one kind of site.", "In the search for starts this pair at -1 and -2 lay above its separated parts at every Fermi level, so there it isn't bound, and would last only while they can't move."]}, "run_times": ["HSE06 relaxation and search for lower electronic states in our DFT code, 3 runs (143 atoms): 30 to 39 s each on one H100.", "HSE06 in our DFT code: both charges' relaxations, the points of both curves, and the searches for lower electronic states (143 atoms): 220 s on one H100.", "HSE06 relaxation of the perfect supercell, and band edges in the primitive cell, in our DFT code (144 atoms): 24 s on one H200.", "HSE06 electron–phonon couplings with the band edges in our DFT code (143 atoms): 112 s on one H100.", "DD-r²SCAN in our DFT code: both charges' relaxations, the points of both curves, and the searches for lower electronic states (143 atoms): 292 s on one H100.", "DD-r²SCAN relaxation of the perfect supercell, and band edges in the primitive cell, in our DFT code (144 atoms): 24 s on one H200.", "HISS in our DFT code: both charges' relaxations, the points of both curves, and the searches for lower electronic states (143 atoms): 269 s on one H100.", "HISS relaxation of the perfect supercell, and band edges in the primitive cell, in our DFT code (144 atoms): 34 s on one H200.", "r²SCAN in our DFT code: both charges' relaxations, the points of both curves, and the searches for lower electronic states (143 atoms): 1,213 s on 32 vCPUs (Intel Xeon 6975P-C).", "r²SCAN relaxation of the perfect supercell, and band edges in the primitive cell, in our DFT code (144 atoms): 17 s on 32 vCPUs (AMD EPYC)."]}